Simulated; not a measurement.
{"formula": "ReB4", "space_group": "P6_3/mmc", "property": "relaxed structure and ground state", "method": {"name": "PBEsol", "program": "dft", "in_general": "The crystal is relaxed with density functional theory in a plane-wave PAW code, using PBEsol, a GGA functional, with spin. DFT starts from a learned potential's guess (PET-MAD or PET-OMat) where that lies near the starting structure, and from the starting structure too where the guess goes far. A few collinear magnetic orders are tried wherever a moment survives, and the relaxation keeps the starting symmetry unless such an order lowers it. All this is at 0 K, for perfectly ordered crystals, without zero-point energy, spin–orbit coupling, a Hubbard U or long-range dispersion forces."}, "structure": {"cell": {"a": 2.915, "c": 10.783}, "sites": [["Re", "2c", "1/3", "2/3", 0.25], ["B", "4f", "1/3", "2/3", 0.042], ["B", "4f", "1/3", "2/3", 0.6156]], "relaxed_in": "PBEsol", "starting_structure": "a guess, made by putting its elements into the structure of WB4 from the Open Quantum Materials Database", "before_relaxation": {"space_group": "P6_3/mmc", "cell": {"a": 2.951, "c": 10.999}, "sites": [["Re", "2c", "1/3", "2/3", 0.25], ["B", "4f", "1/3", "2/3", 0.0454], ["B", "4f", "1/3", "2/3", 0.6109]]}}, "values": {"volume_Å3_per_atom": 7.94, "density_g_per_cm3": 9.6, "formation_energy_eV_per_atom": -0.221, "band_gap_eV": 0.0, "magnetic_order": "none"}, "notes_on_the_results": {"notes": ["Relaxed ReB₄: space group P6_3/mmc, 10 atoms in the primitive cell, 7.94 Å³ per atom, 9.60 g/cm³", "Neighbours: Re has 8 B (6 at 2.22 and 2 at 2.24 Å) and 6 Re at 2.91 Å. B1 has 7 B (1 at 1.70, 3 at 1.86 and 3 at 1.91 Å) and 1 Re at 2.24 Å. B2 has 4 B (1 at 1.70 and 3 at 1.86 Å) and 3 Re at 2.22 Å.", "Formation energy: −0.221 eV per atom, from hcp Re (space group P6_3/mmc) and α-rhombohedral B (space group R-3m).", "Magnetism: no moments survive from a start with parallel spins.", "Band gap (PBEsol): none, so it is a metal. The density of states at the Fermi level, averaged over about 0.1 eV, is 0.19 per eV per atom."]}, "run_times": {"this_calculation": ["The learned potential PET-MAD, first guess at the structure, which DFT may not use (10 atoms): 10 s on 4 vCPUs (AMD EPYC).", "PBEsol single point, 4 runs (10 atoms): from 3 s (576 k-points, light settings) to 6 s (1,445 k-points) on 4 vCPUs (AMD EPYC), summing to 18 s.", "PBEsol relaxation (10 atoms, 676 k-points, 7 steps): 7 s on 4 vCPUs (AMD EPYC).", "PBEsol relaxation (10 atoms, 1,445 k-points, 5 steps): 4 s on 16 vCPUs (AMD EPYC).", "PBEsol single point with band energies (10 atoms, 784 k-points, bands at 216 k-points): 9 s on 4 vCPUs (AMD EPYC).", "Together these used 4.0 vCPU-minutes."]}}